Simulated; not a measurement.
{"fragment": "CH3CHI", "formula": "C2H4I", "covered_by": "Cl*, 6 in the cell, or 6.0 a nm²", "face": "Rh(111)", "about": "Part of a network of reactions for the thermal atomic layer deposition of Rh on itself. The slab was cut from the crystal at rev-vdW-DF2's lattice (a = 3.811 Å), and is 6.6 Å thick, with its lowest 50% of atoms held. In rev-vdW-DF2's tests of this slab with Cl, CO and an adatom, a finer k-mesh than the energies' moved an energy of adsorption by up to 0.01 eV (0.6%), a wider cell (where the site was the same) by 0.04 eV (2.1%), and more held layers by 0.06 eV (3.0%), where the percentages are of those energies' mean size. The clean slab has no moment in rev-vdW-DF2, but r²SCAN+rVV10 has a magnetic state that is 3 meV an atom lower, which isn't used.", "method": "Plane-wave PAW DFT in our DFT code. rev-vdW-DF2 made the structures and vibrations, from starts that learned potentials proposed, and r²SCAN+rVV10, optB88-vdW and RPBE are single points on those structures. optB88-vdW is close kin to rev-vdW-DF2, so their agreement shows little. RPBE has no dispersion, so it binds large fragments too weakly, to the slab and to each other. A star marks what is adsorbed. Energies are electronic, with no zero-point energy unless they say so. PET-MAD ran with D3 dispersion. The slab is Rh64, with its lowest 32 atoms held, in a cell of 1.01 nm² by 25 Å, with a dipole correction. Its k-mesh is 2×2 shifted for structures and 3×3 shifted for energies, which are extrapolated from a Gaussian smearing of 0.2 eV. Each energy had a search for lower electronic states. rev-vdW-DF2's also tested for a magnet, and the other methods have spin only where it found one. In a bond or a structure the slab's atoms are marked (s) and the layer's (l), and z is from the slab's highest atom under the layer alone. Atoms count as bonded within 1.22 times the sum of their covalent radii plus 0.1 Å, and hollows of different stacking aren't told apart. Wavenumbers are with the slab held still, so by the reduced mass the stretch of a bond to one of its atoms is too low, by up to about half where that atom is much the lighter. The layer is held still too, so the stretch of a heavy atom's bond to one of its light atoms can be several times too low. The layer's copies are spectators, and whatever the equation names is added to them. Every structure has that same count, which stay whole on the slab but are arranged anew, and its energy is taken against the layer alone, as its own search arranged it, which needn't be the lowest way. What is added can squeeze the spectators into the rest of a small cell, which can cost more than on a wide face at this coverage. Only a metal atom that is added, bare or in a complex, may bond to spectators, and not if one of its ligands is their like. Any other bond to one counts as another species, and so as another step. Whether such a layer would form, or last at a process's temperature, isn't tested here.", "the_layer_alone_in_rev-vdW-DF2": {"copies_by_their_bonds": {"Cl to 3 Rh": 4, "Cl to 2 Rh": 2}}, "known_errors": ["Against 9 binding energies of H, O and small molecules on Ru, Rh and Ir, derived from measurements, the mean absolute error was 0.33 eV (29% of the mean size) in rev-vdW-DF2, 0.49 (43%) in r²SCAN+rVV10, 0.33 (29%) in optB88-vdW and 0.29 (25%) in RPBE. In rev-vdW-DF2, all of them were too strong. RPBE's error is mostly that of NH₃ and two alkanes, which it binds too weakly or not at all. In rev-vdW-DF2, 7 differences between them of over 0.2 eV (0.61 on average) were 25% off, and 100% had the right sign. So rev-vdW-DF2 missed our pass mark (0.2 eV and 25%, with differences under 50% off and 85% right in sign). Trends between faces are barely tested. No measured case had a halogen, a precursor or a large ligand, or was on Mo or a compound.", "That check is of clean faces. Among spectators only two values were checked, water's binding among O on Ru and CO's barrier to burning among O on Rh (with 0.44 of a layer, against the measured 0.5), and the mean absolute error was 0.18 eV (20% of the mean size) in rev-vdW-DF2, 0.33 (37%) in r²SCAN+rVV10, 0.18 (21%) in optB88-vdW and 0.27 (30%) in RPBE. These are too few for a pass.", "A lower arrangement may exist. A fragment that is no step's reactant has seldom had such a start.", "Of 161 random states and tops on covered faces, a search twice as long from another seed found one lower by over 0.1 eV for 29 (18%), by 1.12 eV at most, and only a higher one for 25. It found one for 1 of the 2 that had none.", "In 14 random cases with no spin in the narrower cells, VASP's r²SCAN+rVV10 gave the saddles' heights over their two ends within 0.008 eV of this program's on average (1.0% of their mean size), and 0.04 eV at worst."], "search": "The learned potential PET-MAD relaxed 56 starts, and then 32 changes to the lowest. One more had DFT's state on the clean face, held while the spectators settled. Some were set aside, as it broke up (16 starts); it bonded to a spectator (16 starts). Another learned potential relaxed the lowest again. DFT relaxed 6 of the proposed structures.", "reaction": "2 CH4(g) + HI(g) → CH3CHI* + 2.5 H2(g)", "its_energy_eV": {"covered": {"rev-vdW-DF2": 0.84, "r²SCAN+rVV10": 0.85, "optB88-vdW": 0.73, "RPBE": 2.51, "range": "1.78 eV, 144% of their mean size (0.12 eV without RPBE)", "signs": "agree"}}, "in_rev-vdW-DF2": {"bonded": "C to 1 Rh; I to 1 Rh", "bonds_to_the_slab_Å": {"C5–Rh(s)": [2.06], "I7–Rh(s)": [2.6]}, "own_bonds_Å": {"C1–H2": 1.1, "C1–H3": 1.1, "C1–H4": 1.1, "C1–C5": 1.51, "C5–H6": 1.1, "C5–I7": 2.24}, "bader_charge_e": 0.14, "bader_charges_e": {"C1": 0.03, "H2": 0.03, "H3": 0.01, "H4": 0.02, "C5": -0.24, "H6": 0.06, "I7": 0.24}, "work_function_eV": {"the_layer_alone": 5.45, "with_it": 5.16}, "wavenumbers_cm-1": "57 84 120 126 210 274 309 409 438 924 951 1006 1036 1207 1347 1416 1420 2912 2976 3001 3019", "to_the_nearest_spectators_Å": ["H6–Cl(l) 2.65", "H2–Cl(l) 2.71", "I7–Cl(l) 3.29"], "structure_Å": "C1 0.00 0.00 3.11; H2 -1.10 0.00 3.01; H3 0.24 0.22 4.16; H4 0.37 -1.01 2.87; C5 0.56 1.07 2.20; H6 0.24 2.07 2.49; I7 2.76 1.22 2.57; Rh(s) 0.45 0.92 0.15; Rh(s) 3.11 0.97 0.00; Cl(l) -2.28 2.57 1.83; Cl(l) -2.27 -2.13 1.81; Cl(l) 5.95 0.43 2.27"}, "notes": ["So that value says nothing of the layer's effect, and isn't given."], "run_times": ["a search for a fragment's layers with the learned potential PET-MAD (80 atoms): 1,320 s on 16 vCPUs (AMD EPYC).", "anneals by molecular dynamics, and relaxations with a learned potential, and not DFT (70 atoms): 82 s on one shared H100.", "relaxations with a learned potential, and not DFT, 2 runs (70 to 77 atoms): 1 s each on one shared H100.", "rev-vdW-DF2 relaxation of a slab in our DFT code, 10 runs (70 to 77 atoms): 43 to 145 s each on 16 vCPUs (AMD EPYC, Intel Xeon).", "rev-vdW-DF2 single point on a slab in our DFT code, with a search for lower electronic states, 5 runs (70 to 77 atoms): 23 to 348 s each on 16 vCPUs (AMD EPYC).", "a search for a fragment's poses with the learned potential PET-MAD (71 atoms): 460 s on 16 vCPUs (AMD EPYC).", "a search for a fragment's poses among spectators with the learned potential PET-MAD (77 atoms): 218 s on 16 vCPUs (AMD EPYC).", "a search for spectators' places around a held fragment with the learned potential PET-MAD (77 atoms): 101 s on 16 vCPUs (Intel Xeon).", "r²SCAN+rVV10 single point on a slab in our DFT code, with a search for lower electronic states, 2 runs (70 to 77 atoms): 138 to 190 s each on 16 vCPUs (AMD EPYC, Intel Xeon).", "optB88-vdW single point on a slab in our DFT code, with a search for lower electronic states, 2 runs (70 to 77 atoms): 42 to 49 s each on 16 vCPUs (AMD EPYC).", "RPBE single point on a slab in our DFT code, with a search for lower electronic states, 2 runs (70 to 77 atoms): 34 to 64 s each on 16 vCPUs (AMD EPYC, Intel Xeon).", "rev-vdW-DF2 force constants of an adsorbate by finite differences in our DFT code, 2 runs (77 atoms): 274 to 825 s each on 16 vCPUs (AMD EPYC, Intel Xeon)."]}